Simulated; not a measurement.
{"formula": "SrNi3Zn6", "space_group": "R3m", "property": "relaxed structure and formation energy", "method": {"name": "r²SCAN", "program": "dft", "known_error": "On alloys and other crystals with few anions or none in our tests, it missed measured formation enthalpies by 0.05 eV per atom and volumes by 1.5% on average. Its competing phases and elements may have used any of our builds. Put on one zero, their energies agreed within 0.13 meV per atom in nine of ten, but about one magnetic run in fifty ended in another state."}, "notes": ["A learned potential took the relaxation's first steps, and DFT finished it. No distortion of lower symmetry was looked for, except any that an order of spins or orbitals brings, so the crystal may be unstable against one.", "The hull is built from a list of measured and predicted phases of these elements, in the same method. Most of those were relaxed by a learned potential and then loosely by DFT, which in a few left the potential's cell as it was.", "In our tests the cohesive energies of 22 transition metals missed by 0.4 eV per atom on average, and a compound carries its elements' errors in proportion.", "The states at the Fermi level are averaged over about 0.1 eV.", "A label such as Ni1 counts that element's sites, in the structure's order.", "The formation energy is relative to fcc Sr (ferromagnetic in r²SCAN, unlike the real metal; the moments lower that metal by about 8 meV per Sr atom), ferromagnetic fcc Ni and hcp Zn.", "Our list of phases has no other structure of this formula, so none was compared."], "structure": {"cell": {"a": 5.264, "c": 19.108}, "sites": [["Sr", "3a", 0, 0, 0], ["Ni", "3a", 0, 0, 0.1438], ["Ni", "3a", 0, 0, 0.3389], ["Ni", "3a", 0, 0, 0.6715], ["Zn", "9b", 0.1675, 0.8325, 0.4443], ["Zn", "9b", 0.1687, 0.8313, 0.2374]], "relaxed_in": "r²SCAN", "before_relaxation": {"source": "a calculated one from the Alexandria database", "space_group": "R3m", "cell": {"a": 5.343, "c": 19.363}, "sites": [["Sr", "3a", 0, 0, 0], ["Ni", "3a", 0, 0, 0.1439], ["Ni", "3a", 0, 0, 0.3399], ["Ni", "3a", 0, 0, 0.6721], ["Zn", "9b", 0.1677, 0.8323, 0.4447], ["Zn", "9b", 0.1686, 0.8314, 0.2381]]}}, "values": {"formation_energy_eV_per_atom": -0.147, "energy_above_hull_meV_per_atom": 112, "cohesive_energy_eV_per_atom": 2.61, "band_gap_eV": 0.0, "states_at_fermi_level_per_eV_per_atom": 0.33, "unenhanced_sommerfeld_coefficient_mJ_per_K2_per_mol_of_atoms": 0.79, "density_g_per_cm3": 7.13, "volume_Å3_per_atom": 15.28, "magnetic_order": "none", "dimensions_of_bonding": 3, "is_polar": true, "nearest_neighbours_Å": {"Ni–Zn": 2.36, "Sr–Ni": 2.75}, "neighbours": {"Sr": "7 Ni (1 at 2.75 and 6 at 3.04 Å) and 6 Zn at 3.21 Å", "Ni1": "9 Zn (3 at 2.36 and 6 at 2.71 Å) and 1 Sr at 2.75 Å", "Ni2": "6 Zn (3 at 2.48 and 3 at 2.53 Å), 3 Ni at 3.04 Å and 3 Sr at 3.04 Å", "Ni3": "6 Zn (3 at 2.44 and 3 at 2.53 Å), 3 Ni at 3.04 Å and 3 Sr at 3.04 Å", "Zn1": "4 Ni (2 at 2.53 and 2 at 2.71 Å) and 6 Zn (2 at 2.62, 2 at 2.64 and 2 at 2.85 Å)", "Zn2": "3 Ni (1 at 2.36, 1 at 2.44 and 1 at 2.48 Å), 6 Zn (2 at 2.60, 2 at 2.66 and 2 at 2.85 Å) and 2 Sr at 3.21 Å"}, "lowest_mixture_of_other_formulas": [{"formula": "NiZn", "space_group": "P4/mmm", "share_of_atoms": 0.4, "formation_energy_eV_per_atom": -0.254, "structure_is_from": "the Materials Project"}, {"formula": "SrNi2Zn3", "space_group": "Cmcm", "share_of_atoms": 0.3, "formation_energy_eV_per_atom": -0.267, "structure_is_from": "OQMD"}, {"formula": "SrZn5", "space_group": "Pnma", "share_of_atoms": 0.3, "formation_energy_eV_per_atom": -0.26, "structure_is_from": "the Materials Project"}], "energy_above_that_mixture_meV_per_atom": 112}, "notes_on_the_results": {"notes": ["No lower state came from starting with parallel or opposed spins."]}, "run_times": {"relaxation_and_ground_state": ["The learned potential PET-OMat, first guess at the structure, which DFT may not use (10 atoms): 14 s on 4 vCPUs (AMD EPYC).", "r²SCAN single point, 10 runs (10 atoms): from 10 s (242 k-points, light settings) to 47 s (245 k-points, spin-polarised, light settings) on 4 vCPUs (Intel Xeon), summing to 5.1 min.", "r²SCAN single point, 2 runs (20 atoms, 121 k-points, spin-polarised, light settings): 6 to 15 s each on 16 vCPUs.", "r²SCAN relaxation (10 atoms, 245 k-points, 5 steps): 14 s on 16 vCPUs (Intel Xeon).", "r²SCAN single point with band energies (10 atoms, 320 k-points, bands at 165 k-points): 22 s on 16 vCPUs (Intel Xeon).", "Together these used 37 vCPU-minutes."]}}